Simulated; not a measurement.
{"formula": "Sc6HfZr2", "space_group": "C2/m", "property": "magnetic ground state among collinear orders", "method": {"name": "r²SCAN", "program": "dft", "known_error": "On metals with no moment on V to Ni or in an f shell in our tests, it told rightly whether a magnet has a net moment or is an antiferromagnet in 4 of 7, gave moments to 7 of 18 that have no magnetic order, and made weak magnets' moments several times too large. Its competing phases and elements may have used any of our builds. Put on one zero, their energies agreed within 0.13 meV per atom in nine of ten, but about one magnetic run in fifty ended in another state."}, "notes": ["The moments are spins alone, and a site's is that within a sphere whose radius is about 0.4 of its atom's shortest bond.", "A label such as Sc1 counts that element's sites, in the structure's order.", "The values with spin–orbit coupling rest on a further run, with no atom moved and the spins started along c. All the others leave it out.", "The polarisation is averaged over about 0.1 eV."], "caution": "Some of these results are doubtful; see the notes after them.", "values": {"magnetic_order": "ferromagnetic", "kind_of_order_is_decided_in_this_method": false, "net_moment_μB_per_formula_unit": 2.99, "magnetisation_T": 0.16, "site_moments_μB": {"Sc1": 0.28, "Sc2": 0.27, "Sc3": 0.29, "Hf": 0.05, "Zr": 0.03}, "spin_polarisation_at_fermi_level_percent": 0, "with_spin_orbit": {"sizes_of_spin_moments_μB": {"Sc": 0.28}, "net_spin_moment_μB_per_formula_unit": 2.87}, "without_it_on_the_same_k_points": {"sizes_of_spin_moments_μB": {"Sc": 0.28}, "net_spin_moment_μB_per_formula_unit": 2.92}, "list_of_orders": [{"order": "parallel spins", "energy_meV_per_magnetic_atom": 0}, {"order": "spins opposed in none of the Sc1–Sc3 pairs at 3.33 Å, none of the Sc3–Sc3 pairs at 3.33 Å and 1/3 of the Sc1–Sc3 pairs at 5.64 Å (0.3 μB on only 2/3 of the Sc)", "energy_meV_per_magnetic_atom": 3.3}, {"order": "spins opposed in all of the Sc1–Sc3 pairs at 3.33 Å, all of the Sc3–Sc3 pairs at 3.33 Å, all of the Sc2–Sc2 pairs at 3.35 Å, none at 5.45 Å and none of the Sc1–Sc3 pairs at 5.64 Å", "energy_meV_per_magnetic_atom": 4.6}, {"order": "spins opposed in all of the Sc2–Zr pairs at 3.16 Å, half of the Sc2–Sc2 pairs at 3.35 Å and none at 5.45 Å (0.1 μB on Sc and 0.2 μB on Zr)", "energy_meV_per_magnetic_atom": 14.4}]}, "structure": {"cell": {"a": 15.908, "b": 3.253, "c": 10.901, "beta": 129.62}, "sites": [["Sc", "4i", 0.0342, 0, 0.7421], ["Sc", "4i", 0.3005, 0, 0.9253], ["Sc", "4i", 0.3672, 0, 0.4085], ["Hf", "2a", 0, 0, 0], ["Zr", "4i", 0.3351, 0, 0.6697]], "relaxed_in": "r²SCAN", "starting_structure": "a calculated one from the Alexandria database"}, "ground_state": {"method": "r²SCAN", "program": "dft", "energy_above_hull_meV_per_atom": 39}, "notes_on_the_results": {"notes": ["By their coarse meshes of k-points, the list's energies can be several meV off.", "The magnetic order is undecided, since the lowest states are too close to rank with confidence. One of them has opposed spins and no net moment, and the values are for another. DFT often gives a metal weak moments that the real one lacks, so this one's may not be real.", "This is the lowest state found from 34 collinear starts. The list's distances and energies, per Sc, are from rougher runs with fewer k-points, on the structure relaxed from parallel spins. With the two compared states relaxed and with the full k-points, the best other state lies 2.2 meV per Sc higher. The list leaves out further states, from +4.8 up."]}}